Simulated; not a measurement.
{"formula": "HfCu6Al", "space_group": "Pmm2", "property": "relaxed structure and formation energy", "method": {"name": "r²SCAN", "program": "dft", "known_error": "On alloys and other crystals with few anions or none in our tests, it missed measured formation enthalpies by 0.05 eV per atom and volumes by 1.5% on average. Its competing phases and elements may have used any of our builds. Put on one zero, their energies agreed within 0.13 meV per atom in nine of ten, but about one magnetic run in fifty ended in another state."}, "notes": ["A learned potential took the relaxation's first steps, and DFT finished it. No distortion of lower symmetry was looked for, except any that an order of spins or orbitals brings, so the crystal may be unstable against one.", "The values with spin–orbit coupling rest on a further run, with no atom moved. All the others leave it out.", "The hull is built from a list of measured and predicted phases of these elements, in the same method. Most of those were relaxed by a learned potential and then loosely by DFT, which in a few left the potential's cell as it was.", "In our tests the cohesive energies of 22 transition metals missed by 0.4 eV per atom on average, and a compound carries its elements' errors in proportion.", "The states at the Fermi level are averaged over about 0.1 eV.", "A label such as Cu1 counts that element's sites, in the structure's order.", "The formation energy is relative to hcp Hf, fcc Cu and fcc Al.", "Our list of phases has no other structure of this formula, so none was compared."], "structure": {"cell": {"a": 4.314, "b": 5.238, "c": 4.602}, "sites": [["Hf", "1a", 0, 0, 0], ["Cu", "1b", 0, 0.5, 0.013], ["Cu", "1c", 0.5, 0, 0.6531], ["Cu", "2g", 0, 0.2661, 0.505], ["Cu", "2h", 0.5, 0.2609, 0.1998], ["Al", "1d", 0.5, 0.5, 0.7115]], "relaxed_in": "r²SCAN", "before_relaxation": {"source": "a calculated one from the Open Quantum Materials Database", "space_group": "Pmm2", "cell": {"a": 4.335, "b": 5.279, "c": 4.608}, "sites": [["Hf", "1a", 0, 0, 0], ["Cu", "1b", 0, 0.5, 0.0087], ["Cu", "1c", 0.5, 0, 0.6494], ["Cu", "2g", 0, 0.2656, 0.5039], ["Cu", "2h", 0.5, 0.261, 0.192], ["Al", "1d", 0.5, 0.5, 0.7026]]}}, "values": {"formation_energy_eV_per_atom": -0.119, "energy_above_hull_meV_per_atom": 84, "cohesive_energy_eV_per_atom": 4.28, "band_gap_eV": 0.0, "states_at_fermi_level_per_eV_per_atom": 0.37, "unenhanced_sommerfeld_coefficient_mJ_per_K2_per_mol_of_atoms": 0.88, "density_g_per_cm3": 9.37, "volume_Å3_per_atom": 13.0, "magnetic_order": "none", "formation_energy_with_spin_orbit_eV_per_atom": -0.12, "band_gap_with_spin_orbit_eV": 0.0, "states_at_fermi_level_with_spin_orbit_per_eV_per_atom": 0.37, "dimensions_of_bonding": 3, "is_polar": true, "nearest_neighbours_Å": {"Cu–Cu": 2.45, "Cu–Al": 2.56, "Hf–Cu": 2.62}, "neighbours": {"Hf": "12 Cu at 2.62 to 2.71 Å [anticuboctahedron]", "Cu1": "2 Al at 2.56 Å, 8 Cu (2 at 2.57 and 6 at 2.64 Å) and 2 Hf at 2.62 Å [anticuboctahedron]", "Cu2": "8 Cu (2 at 2.49, 4 at 2.66 and 2 at 2.86 Å), 2 Al at 2.63 Å and 2 Hf at 2.68 Å [anticuboctahedron]", "Cu3": "8 Cu at 2.45 to 2.79 Å, 2 Al at 2.66 Å and 2 Hf at 2.67 and 2.71 Å [anticuboctahedron]", "Cu4": "8 Cu at 2.49 to 2.86 Å, 2 Al at 2.57 and 2.67 Å and 2 Hf at 2.71 Å [anticuboctahedron]", "Al": "12 Cu at 2.56 to 2.67 Å [anticuboctahedron]"}, "shortest_distances_of_other_pairs_Å": {"Hf–Al": 3.64}, "lowest_mixture_of_other_formulas": [{"formula": "Hf6Cu16Al7", "space_group": "Fm-3m", "share_of_atoms": 0.518, "formation_energy_eV_per_atom": -0.364, "structure_is_by_analogy": true}, {"formula": "Cu", "share_of_atoms": 0.375}, {"formula": "HfCu5", "space_group": "F-43m", "share_of_atoms": 0.107, "formation_energy_eV_per_atom": -0.133, "structure_is_by_analogy": true}], "energy_above_that_mixture_meV_per_atom": 84}, "notes_on_the_results": {"notes": ["No lower state came from starting with parallel or opposed spins."]}, "run_times": {"relaxation_and_ground_state": ["The learned potential PET-MAD, first guess at the structure, which DFT may not use (8 atoms): 16 s on 4 vCPUs (Intel Xeon).", "r²SCAN single point, 9 runs (8 atoms): from 12 s (336 k-points, light settings) to 29 s (864 k-points) on 4 vCPUs (Intel Xeon), summing to 2.6 min.", "r²SCAN single point, 4 runs (16 atoms, spin-polarised, light settings): from 15 s to 27 s (both of those: 168 k-points) on 16 vCPUs, summing to 79 s.", "r²SCAN relaxation, 2 runs (8 atoms): 6 s (360 k-points, 5 steps) and 20 s (864 k-points, 4 steps) on 16 vCPUs.", "r²SCAN single point with band energies (8 atoms, 420 k-points, bands at 360 k-points): 17 s on 16 vCPUs (Intel Xeon).", "r²SCAN single point with density of states (8 atoms, 216 k-points, 1,728-point k-mesh for the density of states): 13 s on 16 vCPUs (Intel Xeon).", "r²SCAN+SOC single point with density of states (8 atoms, 216 k-points, 1,728-point k-mesh for the density of states): 54 s on 16 vCPUs (Intel Xeon).", "Together these used 62 vCPU-minutes."]}}